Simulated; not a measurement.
{"film": "amorphous In–Ga oxide (In:Ga = 1:1)", "defect": "one added F", "series": "Added F atoms in amorphous In–Ga oxide (In:Ga = 1:1), from site to site", "method": "Plane-wave PAW DFT in our DFT code, at the one k-point (¼, ¼, ¼) and at the film's own fixed lattice. r²SCAN found the structures, with the middle of a smooth cutoff at 330 eV in the searches and then at 540 eV. HSE06, DD-PBE0 and HISS are single points at those structures, at 510 eV. DD-PBE0 has 1/ε∞ = 0.275 of exact exchange, by the film's calculated ε∞, and HISS is a double range-separated hybrid. An even number of electrons was relaxed without spin, and then tested for a lower magnetic state in r²SCAN, but not in the hybrids. \"HSE06, relaxed\" is no single point, but has each structure converged again in HSE06. At each charge DFT relaxed starting structures about the site. Where a first round of those gave a form of the wanted sort, with an even number of electrons, a learned potential proposed more. The lowest form of that sort was taken, which needn't be the lowest in the cell. Where hops were searched, it then settled, step by step, into any lower minimum that it reaches with its charge kept, either over less than 0.2 eV or, if that minimum is no hop away, by a way no higher than its lowest hop. The film wasn't annealed about it. Only the ion F⁻ was searched, between the film's atoms or in the place of an O that it pushes out. The first starts lay within about 3.5 Å of the chosen O, and were followed wherever they relaxed to. A formation energy has the Fermi level at the same method's conduction edge, counts F from ½F₂ at rest, and has Kumagai and Oba's correction for a charge's images. The edges are from a 2×2×2 mesh through Γ. Electrons that spread over more than a quarter of the atoms are the band's, and give no value. Atoms' charges and spins, lengths and harmonic wavenumbers are r²SCAN's, the last with all but the defect's own atoms held. A free energy adds the ideal gases, those atoms' modes and an O₂'s spin states, less the chosen O's three modes for each O of the film that those atoms include or replace, and no other change in the film's vibrations or edges. To see whether the glass itself had relaxed, each of r²SCAN's forms was undone and relaxed, which can miss a gain. A form one hop away wasn't, and may include one. It's the end of a hop that was recorded, and others may end lower. In, Ga and Zn count as bonded to O, F or N within 2.65, 2.35 and 2.5 Å, and to Cl within 0.35 more. Two anions are bonded within 2.1 Å, or 2.3 with Cl. A metal's count of O leaves out an added O₂. Its bond to O is broken or made if it passes that length by 0.15 Å on both sides. Coordinates are in Å from the middle of the defect's anions, or from the O that has most of a lone hole, as are a form's distances to the chosen site and to other forms. The film's change leaves out any atom that is added or taken out, with its bonds.", "film's_making": "The film is modelled by 8 cubic, periodic and stoichiometric cells of 180 atoms, with no surface and no hydrogen of their own. A learned potential cooled each from a melt, at 10 K/ps from 1,900 to 700 K, at no pressure. r²SCAN relaxed the cells to zero pressure, though a cube keeps a shear stress of about 1 GPa, and aged them: it put a vacancy (neutral, and +2) or a proton at each O, or a hydride beside each metal atom, relaxed, undid that and relaxed again, and kept any form that was over 0.04 eV lower with no O–O or metal–metal bond. A wider search can still find lower ones. A sputtered or ALD film isn't made so, and its structure may differ.", "known_errors": "At 30 sites of ten such defects in three compositions, r²SCAN's search was repeated with up to twice the starts and other random shakes. Of their 55 forms, 51 kept their energy within 0.05 eV. The other four differed by 0.3 to 0.5 eV (20 to 35% of r²SCAN's mean gap), two each way, so a search can miss a lower form. In cells four times as large, relaxed again in r²SCAN at the lower cutoff and with no new search, 55 formation energies moved by 0.13 eV, and 39 levels by 0.12 (root mean squares; both about 9% of that gap). Those of charged added O, of two holes and of two trapped electrons moved by up to 0.5. At the same structures, 16 r²SCAN levels differed in VASP by 0.04 eV, and 47 formation energies by 0.08 (root mean squares; 3 and 6% of that gap).", "lab_check": "No energy or level of this defect in an amorphous film was compared with a measurement, so those and their trends with composition are unchecked. In crystals, the enthalpies of making ZnF₂ and GaF₃ from their metals' oxides and F₂, with O₂ given off, were compared with measured ones, at 298 K and with r²SCAN's harmonic modes. HSE06's were 2.5% off (0.05 eV for each F; a root mean square), within our bar of 0.2 eV, r²SCAN's and DD-PBE0's 3%, and HISS's 6%. HSE06's gap of amorphous InGaZnO₄ is 21% under measured ones, and DD-PBE0's and HISS's are 8 to 9% over.", "cell": {"atoms": "In36 Ga36 O108", "side_Å": 13.21, "film's_density_g/cm³": 6.02}, "site": "cell 2, site 170, an O that was chosen at random, apart from its cell's others", "cell's_gap_eV": {"r²SCAN": 1.57, "HSE06": 2.59, "DD-PBE0": 3.52, "HISS": 3.54, "HSE06, relaxed": 2.65}, "calculated_static_permittivity_in_the_correction": 12.9, "charges": [{"charge": "−1", "starting_structures": "45", "it_is": "a fluoride ion", "its_anions": [{"atom": "F", "its_metals_(and_how_many_O_each_has)": "In at 2.22 Å (4 O), In at 2.38 Å (5 O), In at 2.44 Å (6 O)", "Bader_charge_e": -0.81}], "from_the_chosen_site_Å": 3.21, "film's_change": {"furthest_move": "O by 0.71 Å", "move_over_0.5_Å": "3 O and 1 In", "bonds_broken": "1 In–O", "bonds_made": "2 In–O and 2 Ga–O"}, "atoms_within_3.5_Å_xyz": "F 0.00 0.00 0.00; In 0.10 -2.01 -0.94; In -1.67 1.01 -1.36; In 0.89 1.13 1.97; O 2.09 -1.47 -0.51; O -1.03 -0.77 -2.28; O -0.89 2.19 1.36; O 2.26 1.56 0.32; In 2.43 0.34 -1.37; O -2.79 0.32 0.28; O -0.31 2.57 -1.48; O -0.93 -0.16 2.84; O 1.82 -0.73 2.48; Ga -2.29 0.97 2.02; O -1.76 -2.66 -0.39; Ga 2.88 -1.50 1.21", "its_own_atoms'_wavenumbers_cm⁻¹": [342, 280, 163], "formation_energy_eV": {"r²SCAN": -2.91, "HSE06": -2.73, "DD-PBE0": -3.13, "HISS": -3.16, "HSE06, relaxed": -2.82}, "of_which_the_images'_correction_in_r²SCAN_eV": 0.1, "to_add_for_a_free_energy_eV": {"against": "1 bar of F₂", "100 °C": 0.32}}], "notes": ["At charge −1, this is the form into which it settled while its hops were searched, 0.10 eV under the first search's lowest in r²SCAN."], "note_on_the_runs": "A run of rough relaxations has up to four, with the time of all and the steps of the longest.", "run_times": ["rough r²SCAN relaxations of a search, in our DFT code, 14 runs (180 to 181 atoms): 134 to 939 s each on 4 vCPUs (AMD EPYC).", "relaxations with a learned potential, and not DFT (181 atoms): 7 s on one shared H100.", "r²SCAN relaxation and single point, in our DFT code, 4 runs (180 to 181 atoms): 189 to 649 s each on 8 vCPUs (AMD EPYC, Intel Xeon).", "single points in HSE06, DD-PBE0, HISS, with the search for lower states, in our DFT code, 2 runs (181 atoms): 54 to 59 s each on one H100.", "HSE06 relaxation and single point, in our DFT code, 2 runs (181 atoms): 34 to 35 s each on one H100.", "r²SCAN force constants by finite differences, in our DFT code, 3 runs (180 to 181 atoms): 243 to 345 s each on 8 vCPUs (AMD EPYC, Intel Xeon).", "the molecule F₂ in each method, with its modes, in our DFT code (2 atoms): 213 s on 8 vCPUs (Intel Xeon).", "rough r²SCAN relaxations of a search, in our DFT code (180 atoms): 43 s on 8 vCPUs (AMD EPYC).", "single points in HSE06, DD-PBE0, HISS, with the search for lower states, in our DFT code (180 atoms): 56 s on one H200.", "HSE06 relaxation and single point, in our DFT code (180 atoms): 21 s on one H200.", "single points in r²SCAN, HSE06, DD-PBE0, HISS, with the search for lower states, in our DFT code (180 atoms): 158 s on one H200.", "single points in HSE06, with the search for lower states, in our DFT code (180 atoms): 37 s on one H200."]}